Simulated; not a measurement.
{"formula": "KNaTeO3·3H2O", "space_group": "P31c", "property": "piezoelectric response", "method": {"name": "r²SCAN, from the Berry phases and stresses of strained cells, the Born charges and the vibrations at Γ, at 0 K", "program": "dft", "known_error": "In our tests of r²SCAN on three crystals like wurtzite, d₃₃ was 2 to 20% from the measured one, and a soft crystal's coefficients, or those whose electrons' and atoms' parts largely cancel, can be much further off."}, "notes": ["The H nuclei's zero-point motion is left out, and can change the response greatly where a hydrogen bond is short or a group of atoms turns easily.", "The coefficients are the independent ones of one domain, in Voigt's notation, with x along a and y in the plane of a and b. e is for a held strain, and d for a free crystal. Both change sign in the inverted crystal.", "The values leave out spin–orbit coupling.", "The remaining notes are on the crystal's structure and ground state.", "The gap in r²SCAN is typically 20 to 30% too narrow, by our tests."], "structure": {"cell": {"a": 6.518, "c": 8.863}, "sites": [["K", "2b", "1/3", "2/3", 0], ["Na", "2b", "1/3", "2/3", 0.4283], ["H", "6c", 0.0232, 0.4319, 0.707], ["H", "6c", 0.0565, 0.6829, 0.6971], ["Te", "2a", 0, 0, 0.4694], ["O", "6c", 0.0049, 0.5491, 0.2648], ["O", "6c", 0.0937, 0.2888, 0.5657]], "relaxed_in": "r²SCAN", "starting_structure": "a measured one from the Crystallography Open Database"}, "values": {"largest_longitudinal_e_C_per_m2": 0.35, "largest_longitudinal_d_pC_per_N": 11.3, "largest_shear_d_pC_per_N": 11.8, "size_of_hydrostatic_d_pC_per_N": 5.0, "largest_longitudinal_g_mV_m_per_N": 233, "largest_thickness_coupling_k2_percent": 6.0, "largest_shear_thickness_coupling_k2_percent": 3.7, "largest_clamped_film_e31f_C_per_m2": 0.17, "largest_harvesting_figure_GPa": 0.59, "e_C_per_m2": {"e11": 0.07, "e15": 0.18, "e31": 0.01, "e33": 0.35}, "d_pC_per_N": {"d11": 1.9, "d15": 9.4, "d31": -3.2, "d33": 11.3}, "elastic_constants_GPa": {"C11": 52.3, "C12": 15.4, "C13": 20.3, "C33": 42.1, "C44": 18.7, "C15": 0.0}}, "ground_state": {"method": "r²SCAN", "program": "dft", "energy_above_hull_meV_per_atom": 0, "magnetic_order": "none"}, "notes_on_the_results": {"notes": ["The longitudinal e is largest in size along c, at +0.35 C/m². Of that, +0.11 comes from the electrons with the atoms held, and +0.24 from the atoms' shifts, to which the vibration at 344 cm⁻¹ (92% O, by kinetic energy) gives +0.12.", "A plate's most nearly longitudinal thickness vibration has a coupling k² of up to 6.0%, with the plate's normal along c. Along it, the static permittivity with the cell held is 5.0, and the stiffness against stretching is 42 GPa. A shear thickness vibration's k² is up to 3.7%, with the normal along (x, y, z) = (−0.86, 0.00, 0.50). Its motion is along (x, y, z) = (0.51, 0.00, 0.86), with an e of 0.17 C/m² in size and a stiffness at zero field of 14.7 GPa. The static permittivity along that normal is 5.8.", "In a film that its substrate holds in the plane, the transverse coefficient e₃₁,f, which is the charge on its faces for a stretch in the plane, is up to 0.17 C/m² in size, with the film's normal along (x, y, z) = (0.43, 0.00, 0.90). With that normal, e₃₁,f is −0.17 C/m² for a stretch along (x, y, z) = (0.00, 1.00, 0.00), against −0.09 for one across that. Of the −0.17, −0.02 comes from the electrons with the atoms held, and −0.15 from the atoms' shifts, to which the vibration at 344 cm⁻¹ (92% O, by kinetic energy) gives −0.16. The harvesting figure e₃₁,f²/ε is up to 0.59 GPa, with the normal along (x, y, z) = (0.39, 0.00, 0.92), where the film's relative permittivity is 5.5.", "In size, the largest longitudinal d is 11.3 pC/N, along c. The largest voltage coefficient g of a plate with electrodes on its faces, which is d over the free crystal's permittivity, both along its normal, is 233 mV m/N, along c. The largest shear coefficient of any cut is 11.8 pC/N in size, with the field along (x, y, z) = (−0.81, 0.00, 0.59), and the shear in a plane that contains the field. The hydrostatic coefficient, which is the polarisation that an equal pressure on all sides gives, is 5.0 pC/N in size. For a field along the polar axis, in whichever sense gives the larger result, the least of the three principal strain coefficients is −3.2 pC/N."]}, "run_times": {"this_property": ["r²SCAN DFPT Γ-point phonons, permittivity and Born charges with their ground state (30 atoms, 24 k-points, further k-points of its own for the field's response): 41 s on 16 vCPUs (Intel Xeon).", "r²SCAN single point with Berry-phase polarisation, 5 runs (30 atoms, 48 k-points): 28 to 42 s each on 4 vCPUs (Intel Xeon), summing to 3.1 min.", "Together these used 23 vCPU-minutes."]}}